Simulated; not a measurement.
{"formula": "NiPd", "space_group": "Cmcm", "property": "magnetic ground state among collinear orders", "method": {"name": "r²SCAN", "program": "dft", "known_error": "On metals of V to Ni other than oxides and halides in our tests, it told rightly whether a magnet has a net moment or is an antiferromagnet in 82 of 96, made strong magnets' net moments 14% too large on average, and gave moments to 13 of 22 that have no magnetic order. Its competing phases and elements may have used any of our builds. Put on one zero, their energies agreed within 0.13 meV per atom in nine of ten, but about one magnetic run in fifty ended in another state."}, "notes": ["The moments are spins alone, and a site's is that within a sphere whose radius is about 0.4 of its atom's shortest bond.", "Moments that are too large can reverse the polarisation's sign, as they do in iron.", "In our tests r²SCAN made most magnetic metals' net moments too large, a few by over half. A weak moment can be several times too large, and even a large one may not be real."], "caution": "Some of these results are doubtful; see the notes after them.", "values": {"magnetic_order": "ferromagnetic", "kind_of_order_is_decided_in_this_method": true, "net_moment_μB_per_formula_unit": 1.11, "magnetisation_T": 0.5, "site_moments_μB": {"Ni": 0.95, "Pd": 0.24}, "spin_polarisation_at_fermi_level_percent": -79, "list_of_orders": [{"order": "parallel spins", "energy_meV_per_magnetic_atom": 0}, {"order": "spins opposed in half of the Ni–Ni pairs at 2.37 Å, none at 2.65 Å, half at 4.34 Å and none at 5.03 Å", "energy_meV_per_magnetic_atom": 36}, {"order": "spins opposed in none of the Ni–Ni pairs at 2.37 Å, none at 2.65 Å, all at 4.34 Å and all at 5.03 Å", "energy_meV_per_magnetic_atom": 43}, {"order": "spins opposed in none of the Ni–Ni pairs at 2.37 Å, half at 2.65 Å, 1/4 at 4.34 Å and 1/4 at 5.03 Å", "energy_meV_per_magnetic_atom": 47}, {"order": "spins opposed in all of the Ni–Ni pairs at 2.37 Å, none at 2.65 Å, all at 4.34 Å and none at 5.03 Å", "energy_meV_per_magnetic_atom": 80}]}, "structure": {"cell": {"a": 2.653, "b": 9.698, "c": 4.025}, "sites": [["Ni", "4c", 0, 0.0641, 0.25], ["Pd", "4c", 0, 0.3292, 0.25]], "relaxed_in": "r²SCAN", "starting_structure": "a calculated one from the Alexandria database"}, "ground_state": {"method": "r²SCAN", "program": "dft", "energy_above_hull_meV_per_atom": 87}, "notes_on_the_results": {"notes": ["By their coarse meshes of k-points, the list's energies can be several meV off.", "The polarisation is averaged over about 0.1 eV, and is negative since it favours the minority spin.", "Another structure of this formula, one from the Materials Project in space group R-3m, lies 38 meV per atom below the crystal.", "This is the lowest state found from 11 collinear starts. The list's distances and energies, per Ni, are from rougher runs with fewer k-points, on the structure relaxed from parallel spins. With the two compared states relaxed and with the full k-points, the best other state lies 19.5 meV per Ni higher. The list leaves out further states, from +56 up."]}}